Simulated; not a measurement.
{"formula": "CaMnOsP2", "space_group": "I-4m2", "property": "band gap", "method": {"name": "HSE06, without phonons or spin–orbit coupling", "program": "dft", "known_error": "In our tests HSE06 closed several narrow gaps, of up to 0.3 eV, and an optical one of 0.75 eV. A zero can also be false where the real crystal has a lower symmetry."}, "notes": ["The run keeps the crystal's symmetry, so it could miss a gap that needs orbitals or charges to order.", "The remaining notes are on the crystal's structure and ground state.", "r²SCAN can give a metal moments that are too large, or that the real one lacks, and can choose the wrong order."], "values": {"band_gap_eV": 0.0}, "structure": {"cell": {"a": 3.949, "c": 10.101}, "sites": [["Ca", "2a", 0, 0, 0], ["Mn", "2c", 0, 0.5, 0.25], ["Os", "2d", 0, 0.5, 0.75], ["P", "4e", 0, 0, 0.3773]], "relaxed_in": "r²SCAN", "starting_structure": "a calculated one from the Open Quantum Materials Database"}, "ground_state": {"method": "r²SCAN", "program": "dft", "energy_above_hull_meV_per_atom": 88, "band_gap_eV": 0.0, "band_gap_with_spin_orbit_eV": 0.0, "magnetic_order": "antiferromagnetic"}, "run_times": {"this_property": ["HSE06 single point with band energies (10 atoms, 135 k-points, bands at 9 k-points, spin-polarised): 75 s on 16 vCPUs (Intel Xeon).", "HSE06 single point (10 atoms, 135 k-points, spin-polarised): 50 s on 16 vCPUs (Intel Xeon).", "Together these used 33 vCPU-minutes."]}}